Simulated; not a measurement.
{"formula": "Cs2CaCu3F12", "space_group": "R-3m", "property": "relaxed structure and formation energy", "method": {"name": "r²SCAN", "program": "dft", "known_error": "On oxides and halides in our tests, it missed measured formation enthalpies by 0.07 eV per atom and volumes by 1% on average. Its competing phases and elements may have used any of our builds. Put on one zero, their energies agreed within 0.13 meV per atom in nine of ten, but about one magnetic run in fifty ended in another state."}, "notes": ["A learned potential took the relaxation's first steps, and DFT finished it. No distortion of lower symmetry was looked for, except any that an order of spins or orbitals brings, so the crystal may be unstable against one.", "The hull is built from a list of measured and predicted phases of these elements, in the same method. Most of those were relaxed by a learned potential and then loosely by DFT, which in a few left the potential's cell as it was.", "In our tests the cohesive energies of 22 transition metals missed by 0.4 eV per atom on average, and a compound carries its elements' errors in proportion.", "The states at the Fermi level are averaged over about 0.1 eV.", "A label such as F1 counts that element's sites, in the structure's order.", "The formation energy is relative to bcc Cs, fcc Ca, fcc Cu and F₂ molecules.", "Our list of phases has no other structure of this formula, so none was compared.", "Without a U, r²SCAN can turn an insulating oxide or halide with moments into a metal.", "r²SCAN can give a metal moments that are too large, or that the real one lacks, and can choose the wrong order."], "caution": "Some of these results are doubtful; see the notes after them.", "structure": {"cell": {"a": 7.372, "c": 17.993}, "sites": [["Cs", "6c", 0, 0, 0.3849], ["Ca", "3a", 0, 0, 0], ["Cu", "9d", 0.5, 0, 0.5], ["F", "18h", 0.1273, 0.8727, 0.1734], ["F", "18h", 0.1527, 0.8473, 0.9372]], "relaxed_in": "r²SCAN", "before_relaxation": {"source": "a calculated one from the Alexandria database", "space_group": "R-3m", "cell": {"a": 7.495, "c": 18.17}, "sites": [["Cs", "6c", 0, 0, 0.3836], ["Ca", "3a", 0, 0, 0], ["Cu", "9d", 0.5, 0, 0.5], ["F", "18h", 0.1266, 0.8734, 0.1728], ["F", "18h", 0.1533, 0.8467, 0.9384]]}}, "values": {"formation_energy_eV_per_atom": -2.515, "energy_above_hull_meV_per_atom": 0, "cohesive_energy_eV_per_atom": 3.94, "band_gap_eV": 0.0, "states_at_fermi_level_per_eV_per_atom": 0.22, "unenhanced_sommerfeld_coefficient_mJ_per_K2_per_mol_of_atoms": 0.52, "density_g_per_cm3": 4.26, "volume_Å3_per_atom": 15.68, "magnetic_order": "ferrimagnetic", "kind_of_order_is_decided_in_this_method": false, "net_moment_μB_per_formula_unit": 1.52, "dimensions_of_bonding": 3, "is_polar": false, "nearest_neighbours_Å": {"Cu–F": 1.88, "Ca–F": 2.25, "Cs–F": 3.09}, "neighbours": {"Cs": "9 F (3 at 3.09, 3 at 3.27 and 3 at 3.42 Å) [6 more F at 3.70 Å]", "Ca": "6 F at 2.25 Å [CaF₆ octahedron, angles 83 to 97°]", "Cu": "6 F (2 at 1.88 and 4 at 1.93 Å) [CuF₆ octahedron, angles 86 to 94°]", "F1": "2 Cu at 1.93 Å (145° apart) and 2 Cs at 3.27 and 3.42 Å", "F2": "1 Cu at 1.88 Å, 1 Ca at 2.25 Å and 1 Cs at 3.09 Å"}, "shortest_distances_of_other_pairs_Å": {"Ca–Cu": 3.68, "Cu–Cu": 3.69}, "lowest_mixture_of_other_formulas": [{"formula": "CsCu2F6", "space_group": "I4_1/amd", "share_of_atoms": 0.5, "formation_energy_eV_per_atom": -2.14, "structure_is_from": "the Materials Project"}, {"formula": "CsCuF4", "space_group": "P4/mmm", "share_of_atoms": 0.333, "formation_energy_eV_per_atom": -2.202, "structure_is_from": "our own calculations"}, {"formula": "CaF2", "space_group": "Fm-3m", "share_of_atoms": 0.167, "formation_energy_eV_per_atom": -4.245, "structure_is_from": "the Materials Project"}], "energy_above_that_mixture_meV_per_atom": -4}, "notes_on_the_results": {"notes": ["Through its 6 F, Ca shares corners with 6 Cu. Through its 6 F, Cu shares corners with 2 Ca and 4 Cu (Cu–F–Cu 145°). That count leaves out Cs.", "The magnetic order is undecided, since the lowest states are too close to rank with confidence.", "A non-collinear magnetic order, of which none was calculated, is likely to be lower.", "In its magnetic order, a distortion strains the crystal by up to 1.0% and shifts atoms by up to 0.03 Å, which is averaged out in the structure that is given. Before that averaging, 2/3 of Cu has 6 F (2 at 1.88, 2 at 1.91 and 2 at 1.95 Å) and 1/3 has 6 F (2 at 1.87 and 4 at 1.93 Å).", "Its Fermi level lies about 0.5 eV above a gap of about 0.5 eV, with 1 electron between them for every 18 atoms."]}, "run_times": {"relaxation_and_ground_state": ["The learned potential PET-MAD, first guess at the structure, which DFT may not use (18 atoms): 22 s on 4 vCPUs (AMD EPYC).", "r²SCAN single point, 3 runs (18 atoms): from 9 s (4×4×4 k-mesh, light settings) to 25 s (50 k-points, spin-polarised) on 4 vCPUs (Intel Xeon), summing to 52 s.", "r²SCAN single point, 10 runs (spin-polarised): from 10 s (18 atoms, 4×4×4 k-mesh, light settings) to 1.9 min (36 atoms, 200 k-points) on 16 vCPUs (Intel Xeon), summing to 6.0 min.", "r²SCAN relaxation, 3 runs (spin-polarised): from 22 s (18 atoms, 5×5×5 k-mesh, 6 steps) to 69 s (36 atoms, 64 k-points, 5 steps) on 16 vCPUs (Intel Xeon), summing to 2.5 min.", "r²SCAN single point with band energies, 3 runs (18 atoms, 400 k-points, spin-polarised): from 58 s (bands at 38 k-points) to 2.4 min (bands at 239 k-points) on 16 vCPUs (Intel Xeon), summing to 4.7 min.", "Together these used 3.6 vCPU-hours."]}}